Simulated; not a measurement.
{"property": "capture of carriers at a defect's level", "host": "monoclinic HfO₂", "formula": "HfO2", "space_group": "P2_1/c", "defect": "N on a site of O next to Sr on a site of Hf", "symbol": "N_O–Sr_Hf", "level": "(0/-1)", "lies_on": "site 2 of O's 2 kinds (3 Hf at a mean 2.08 Å in the crystal)", "method": "Every value is calculated by DFT, and not measured, in our plane-wave PAW DFT code. Each is under its method's name: the screened hybrid HSE06; DD-r²SCAN, which is r²SCAN with a share of 1/ε∞ = 0.22 of unscreened exact exchange; the middle-range hybrid HISS; or plain r²SCAN, whose gap is too narrow. The cell has 144 sites, on r²SCAN's lattice, with one mean-value k-point and smooth cutoffs centred on 510 eV (HSE06 and HISS) and 540 eV (DD-r²SCAN and r²SCAN). Each charge's start came from a search of many sites, shapes and spins in r²SCAN and HSE06, on an earlier build. HSE06 relaxed those starts. To find two states that a downhill path joins, one charge's structure is then given the other charge and relaxed. Each method relaxed both states at those spins, and followed each along the line through the minima, with closed shells kept unpolarised. Lower electronic states were searched for at both minima's structures, and not at the other points. The points take a looser SCF tolerance than the default, which moved a test's energy by under 0.2 meV. Where the carrier leaves its orbital on the defect, the difference of the two curves is extended as a straight line. Levels have Kumagai and Oba's correction (Phys. Rev. B 89, 195205), and count from that method's own band edges. The ions beyond the cell are added, as a second vibration that a point charge displaces, to the relaxation energies, Huang–Rhys factors, light, barriers and cross-sections. Cross-sections follow Alkauskas, Yan and Van de Walle (Phys. Rev. B 90, 075202), on each method's anharmonic curves. All take HSE06's electron–phonon coupling with the bands within 26 meV of the edge, uncorrected for the cell's charge, and a point charge's Sommerfeld factor at HSE06's harmonic mean mass. That analysis is by our own code. There is no spin–orbit coupling, dispersion term, vibrational entropy or narrowing of the gap by vibrations.", "lab_check": {"result": "This kind missed most of the marks that were set before it was compared with measurements. Only its levels passed. The figures are HSE06's, mostly for Si, Ge and GaN, and no gate oxide or silicon nitride was checked.", "levels": "Passed in HSE06 and DD-r²SCAN, and missed in the other two. 55 of 57 were found, and missed by 0.13 eV on average (10% of the gap), and by up to 0.67. DD-r²SCAN's missed by 0.13, HISS's by 0.18 and r²SCAN's by 0.28. Differences within a host missed by 0.14 eV, which is 90% of their mean size, though those over 0.2 eV had the right sign in 93% of pairs. The only three in oxides (Ga₂O₃ and ZnO) were all about 0.4 eV too shallow (34 to 71% of their depth). HSE06's gaps of GaN and AlN are 8% too narrow, and the other hybrids' 5 to 16% too wide. Oxides' gaps may be further off.", "relaxation_energies": "Missed. 20 were too large by 0.17 eV on average (53% of the measured mean), as an offset and not a factor, and the other hybrids' were larger still. In GaN about 0.07 eV of that comes from how the measured ones are defined. Changes within a host were good to 28%, and those over 0.1 eV had the right sign in 96% of pairs. Ten phonon energies were 37% too low, largely as they leave out the ions beyond the cell.", "light": "Missed. All 16 energies were too low, by 0.45 eV on average (17%; DD-r²SCAN's missed by 12% and HISS's by 11%) and by up to 1.3 in ZnO, though changes over 0.2 eV within a host all had the right sign. Ten widths in GaN were within 11% on average, but their order was unreliable.", "cross_sections": "Missed badly. 30 of 44 got a value. The 16 that release under three times their relaxation energy were off by a median factor of 10, and by up to 10⁵. The other 14 were off by a median factor of about 6,000, and by up to 10¹⁰ or more, nearly all too low, as were all 7 at attractive centres.", "barriers": "Missed. The cross-sections' own had a value for only 11, which missed by 0.02 eV on average, or as much as their size. Of the 16 classical barriers on the curves, 8 were under 0.1 eV, and the rest were 0.12 to 2.3 eV. So a high barrier or a small cross-section here doesn't show that the real capture is slow."}, "known_error": "A random sample, of 69 levels of 25 defects, was repeated in HSE06 in a cell about twice as large, at one k-point. In gaps over 2 eV the levels moved by 0.3% of the gap on average, the relaxation energies by 1.5% of their mean and the barriers by 5% of theirs. In narrower gaps those were 1.3%, 7% and 27%, the last mostly in a few cases. Cross-sections typically moved under twofold, but at worst by over 10⁵ (in Ge). By the later, fuller set of those repeats, about one in nine distances between the minima, and one in seven Huang–Rhys factors, moved by 10% or more. Searching 26 crossings in all coordinates changed their barriers by about 20% of their mean, and lowered 5 by over 0.1 eV. In a small cell, VASP's HSE06 repeated 172 sums of the two relaxation energies to 0.3% of their mean in the wider gaps, and to 0.5% in the narrower. In one more it ended in another electronic state, and was 55% higher. A barrier that rests on an extended curve is rough. Searching 61 defects again, with three times the random moves, found a lower state at 7 of their 183 stable charges (4%).", "definitions": "Q is the mass-weighted distance along the straight line from the higher charge's minimum (x = 0) to the lower's (x = 1). A charge's relaxation energy is its energy at the other's structure above its own minimum. Its phonon energy is from the cell's curvature along Q about that minimum, and its Huang–Rhys factor counts the phonons in its relaxation. A barrier on the curves is the least classical energy at which the two states meet, with the carrier at its band's edge. Tunnelling or a crossing off the line can make a real activation energy far lower, and a repulsive centre's field adds to it. Marcus's is (released − λ)²/4λ, for the mean relaxation energy λ, where the two are within twofold. A capture is inverted if it releases more than the final charge's relaxation energy. Light's energies are vertical ones, between the level and that band's edge. They're given where they lie in the gap and both charges keep the carrier on the defect, and don't show that it glows. A width is at half height, for a Gaussian. It takes one vibration along the line for all those in the cell, and so is narrower than they would give wherever soft and stiff ones both take part. A cross-section is for direct capture by many phonons alone, into one final structure, and is the coefficient over √(3kT/m), with the density-of-states mass. It leaves out capture through excited or hydrogen-like states, other vibrations, Auger capture and light, so a real one can be far larger. The carrier is taken to be in its band, though many oxides trap holes by themselves. A host's atom between the sites, with an empty site beside it, has sometimes just swung aside by about 1 Å, with its bonds whole. A small v is a vacancy.", "notes_with_values_in_HSE06_unless_they_name_another_method": ["In this host HSE06 traps a hole with no defect, about 0.11 eV from its band's edge. So a defect binds one only by as much as its level is deeper than that.", "Some of these results are doubtful; see the notes after them."], "band_gap_eV": {"HSE06": 5.72, "DD-r²SCAN": 6.58, "HISS": 6.58, "r²SCAN": 4.59}, "level_above_valence_band_eV": {"HSE06": 1.87, "DD-r²SCAN": 2.35, "HISS": 2.48, "r²SCAN": 1.11}, "distance_between_the_minima_u½Å": {"HSE06": 3.66, "DD-r²SCAN": 3.62, "HISS": 3.59, "r²SCAN": 3.58}, "longest_move_of_an_atom_Å": {"HSE06": 0.27, "DD-r²SCAN": 0.26, "HISS": 0.25, "r²SCAN": 0.27}, "part_of_each_relaxation_energy_from_ions_beyond_the_cell_eV": 0.28, "states": [{"charge": 0, "net_spin_μB": 1, "structure_in_HSE06": "One N lies between the sites, with 1 O at 1.38 Å, 3 Hf at 2.12 to 2.88 Å and 1 Sr at 2.83 Å. One Sr lies 0.32 Å from a 7-fold site of Hf, with 6 O at 2.26 to 2.58 Å and 1 N at 2.83 Å. A 3-fold site of O is empty, 1.11 Å from the N and 1.75 Å from the Sr. Those two atoms are 2.83 Å apart.", "relaxation_is_a_rough_one_from_an_extended_curve_in": "r²SCAN", "relaxation_energy_eV": {"HSE06": 1.34, "DD-r²SCAN": 1.39, "HISS": 1.47, "r²SCAN": 1.15}, "phonon_energy_meV": {"HSE06": 27, "DD-r²SCAN": 27, "HISS": 28, "r²SCAN": 25}, "Huang_Rhys_factor": {"HSE06": 43.0, "DD-r²SCAN": 44.0, "HISS": 45.0, "r²SCAN": 38.0}}, {"charge": -1, "net_spin_μB": 0, "structure_in_HSE06": "One N lies between the sites, with 1 O at 1.51 Å, 3 Hf at 2.05 to 2.56 Å and 1 Sr at 2.71 Å. One Sr lies 0.38 Å from a 7-fold site of Hf, with 6 O at 2.26 to 2.62 Å and 1 N at 2.71 Å. A 3-fold site of O is empty, 1.09 Å from the N and 1.69 Å from the Sr. Those two atoms are 2.71 Å apart.", "relaxation_energy_eV": {"HSE06": 1.34, "DD-r²SCAN": 1.38, "HISS": 1.42, "r²SCAN": 1.25}, "phonon_energy_meV": {"HSE06": 26, "DD-r²SCAN": 27, "HISS": 27, "r²SCAN": 25}, "Huang_Rhys_factor": {"HSE06": 44.0, "DD-r²SCAN": 44.0, "HISS": 45.0, "r²SCAN": 41.0}}], "electron_capture": {"reaction": "N_O–Sr_Hf(0) + e⁻ → N_O–Sr_Hf(-1)", "centre": "neutral", "energy_released_eV": {"HSE06": 3.85, "DD-r²SCAN": 4.23, "HISS": 4.1, "r²SCAN": 3.48}, "Marcus's_barrier_eV": {"HSE06": 1.17, "DD-r²SCAN": 1.46, "HISS": 1.22, "r²SCAN": 1.08}, "emitted_light_eV": {"HSE06": 2.51, "DD-r²SCAN": 2.85, "HISS": 2.68, "r²SCAN": 2.23}, "its_width_at_0_K_eV": {"HSE06": 0.52, "DD-r²SCAN": 0.53, "HISS": 0.54, "r²SCAN": 0.51}, "absorbed_light_that_frees_the_carrier_eV": {"HSE06": 5.19, "DD-r²SCAN": 5.62, "HISS": 5.56}, "direct_multiphonon_cross_section_at_300_K_cm²": {"HSE06": "under 1e-24", "DD-r²SCAN": "under 1e-24", "HISS": "under 1e-24", "r²SCAN": "under 1e-24"}, "in_HSE06": {"coupling_eV_per_u½Å": 0.025, "coupling_taken_at": "N_O–Sr_Hf(-1)", "Sommerfeld_factor_at_300_K": 1.0}}, "hole_capture": {"reaction": "N_O–Sr_Hf(-1) + h⁺ → N_O–Sr_Hf(0)", "centre": "attractive", "energy_released_eV": {"HSE06": 1.87, "DD-r²SCAN": 2.35, "HISS": 2.48, "r²SCAN": 1.11}, "barrier_rests_on_an_extended_curve_in": "HSE06 and r²SCAN", "barrier_on_the_curves_eV": {"HSE06": 0.06, "r²SCAN": 0.0}, "Marcus's_barrier_eV": {"HSE06": 0.05, "DD-r²SCAN": 0.17, "HISS": 0.19, "r²SCAN": 0.0}, "emitted_light_eV": {"HSE06": 0.53, "DD-r²SCAN": 0.96, "HISS": 1.01}, "its_width_at_0_K_eV": {"DD-r²SCAN": 0.53, "HISS": 0.55}, "absorbed_light_that_frees_the_carrier_eV": {"HSE06": 3.21, "DD-r²SCAN": 3.73, "HISS": 3.9, "r²SCAN": 2.35}, "doubts_on_the_cross_section": "A value over 1.4e-14 cm² passes what s-wave scattering allows at 300 K, so it only shows that the capture is very fast.", "direct_multiphonon_cross_section_at_300_K_cm²": {"HSE06": 5.2e-14, "DD-r²SCAN": 1.5e-15, "HISS": 1.5e-15, "r²SCAN": 2.3e-13}, "its_range_among_the_hybrids_in_decades": 1.5, "in_HSE06": {"coupling_eV_per_u½Å": 0.018, "coupling_taken_at": "N_O–Sr_Hf(0)", "Sommerfeld_factor_at_300_K": 15.0, "coefficient_at_300_K_cm³_per_s": 3.4e-07, "cross_section_cm²": {"150 K": 6.3e-14, "450 K": 4.8e-14}, "its_activation_energy_near_300_K_eV": 0.0}}, "agreement_between_methods": {"the_level_lies": {"in the gap's lower half": "HSE06, DD-r²SCAN, HISS and r²SCAN"}, "the_lower_barrier_on_the_curves_is": {"the hole's": "HSE06, DD-r²SCAN, HISS and r²SCAN"}, "the_electron's_capture_is": {"inverted": "HSE06, DD-r²SCAN, HISS and r²SCAN"}, "the_hole's_capture_is": {"inverted": "HSE06, DD-r²SCAN and HISS", "not inverted": "r²SCAN"}, "range_of_λ_among_the_hybrids_as_percent_of_its_mean": 7}, "atoms_in_HSE06": {"orbital_that_takes_the_carrier": "By Löwdin's projections at x = 0.5 and one k-point, which can make like atoms differ, it has 62% on N1 (mostly p) and 11% on O1 (mostly p), and 2% on the half of the atoms that is furthest from the defect.", "bonds_and_near_distances_that_change_most_Å_from_0_to_-1": ["Hf3–N1 2.877 → 2.556", "Hf3–O1 2.306 → 2.166", "O1–N1 1.376 → 1.510", "N1–Sr1 2.829 → 2.713", "Hf1–O1 2.767 → 2.663", "Hf4–O10 2.258 → 2.169"], "columns": "atom | place at x = 0, in Å from the defect's middle | move to x = 1, in Å | moments at x = 0 and 1, in μB | Bader charges likewise", "nearest_atoms": ["N1 | -1.17 -0.47 -0.36 | -0.06 0.21 0.14 | 0.64 0.00 | -0.56 -1.02", "Sr1 | 1.33 0.67 0.34 | -0.06 -0.02 0.01 | 0.01 0.00 | 1.61 1.61", "O1 | -2.38 -0.51 -1.00 | -0.10 -0.02 0.00 | 0.16 0.00 | -0.89 -1.00", "Hf1 | -1.34 -2.05 1.05 | -0.01 0.11 -0.10 | 0.03 0.00 | 2.70 2.69", "Hf2 | -0.85 0.59 -2.18 | -0.03 -0.07 0.06 | 0.01 0.00 | 2.68 2.68", "O2 | 0.32 2.55 1.06 | 0.01 0.03 -0.01 | 0.00 0.00 | -1.35 -1.35", "O3 | 2.35 -0.75 1.86 | 0.00 0.00 0.00 | 0.00 0.00 | -1.39 -1.40", "O4 | 0.80 1.54 -1.82 | -0.03 -0.02 0.01 | 0.00 0.00 | -1.35 -1.35", "O5 | 2.76 -0.81 -0.94 | -0.01 0.00 0.00 | 0.00 0.00 | -1.40 -1.40", "O6 | 2.74 1.98 2.02 | -0.01 0.00 0.00 | 0.00 0.00 | -1.40 -1.40", "O7 | 3.20 2.05 -0.78 | -0.01 -0.01 0.00 | 0.00 0.00 | -1.40 -1.40", "O8 | -1.97 2.04 -0.73 | -0.05 0.11 -0.03 | 0.01 0.00 | -1.41 -1.40", "O9 | -0.47 -0.97 2.56 | -0.01 0.00 0.00 | 0.01 0.00 | -1.38 -1.38", "O10 | -2.88 -0.65 1.72 | -0.07 -0.01 0.08 | 0.02 0.00 | -1.42 -1.42", "Hf3 | -3.57 0.95 0.33 | 0.12 -0.05 -0.02 | 0.02 0.00 | 2.75 2.76", "Hf4 | -4.05 -2.14 2.94 | 0.02 0.00 0.01 | 0.00 0.00 | 2.76 2.76"]}, "curves_in_HSE06": {"columns": "x | Q in u½Å | the cell's energy in eV above its own minimum, of N_O–Sr_Hf(0) | of N_O–Sr_Hf(-1). Brackets mark a point that the curve leaves out, as one charge's electrons are changing their state there or before it, and a dash one that wasn't obtained.", "points": ["-1.51 | -5.54 | 2.590 | 6.219", "-1.10 | -4.04 | 1.395 | 4.478", "-0.72 | -2.65 | 0.600 | 3.059", "-0.35 | -1.29 | 0.143 | 1.916", "0.00 | 0.00 | 0.000 | 1.057", "0.25 | 0.91 | 0.070 | 0.599", "0.50 | 1.83 | 0.277 | 0.268", "0.75 | 2.74 | 0.612 | 0.068", "1.00 | 3.66 | 1.060 | 0.000", "1.36 | 4.98 | (1.823) | 0.144", "1.73 | 6.34 | – | 0.609", "2.10 | 7.69 | – | 1.413", "2.48 | 9.06 | – | 2.616"]}, "host_crystal": {"primitive_cell_Å": ["5.1136 0.0000 -0.0068", "0.0000 5.1816 0.0000", "-0.8647 0.0000 5.2237"], "supercell_matrix": [[-1, 2, -1], [1, 2, 1], [2, -1, -1]], "nearest_image_Å": 12.4, "means_over_directions_in_r²SCAN": {"optical_permittivity": 4.55, "static_permittivity": 17.6, "mean_longitudinal_optical_phonon_meV": 83}, "masses_of_one_band_and_valley_in_HSE06": {"electron": {"density_of_states": 1.6, "harmonic_mean": 1.3}, "hole": {"density_of_states": 3.1, "harmonic_mean": 2.7}}}, "notes_on_the_results": {"notes_with_values_in_HSE06_unless_they_name_another_method": ["This N_O–Sr_Hf(0) lies 0.37 eV above the lowest that was found at that charge, which is no longer the defect as it's named. The level between the two charges' lowest states is at 2.24 eV from the valence band's edge.", "In N_O–Sr_Hf(0), N has left its site.", "In N_O–Sr_Hf(-1), N has left its site."]}, "run_times": ["HSE06 relaxation and search for lower electronic states in our DFT code, 4 runs (144 atoms): 35 to 42 s each on one H100.", "HSE06 in our DFT code: both charges' relaxations, the points of both curves, and the searches for lower electronic states (144 atoms): 224 s on one H100.", "HSE06 relaxation of the perfect supercell, and band edges in the primitive cell, in our DFT code (144 atoms): 19 s on one H200.", "HSE06 electron–phonon couplings with the band edges in our DFT code (144 atoms): 167 s on one H100.", "DD-r²SCAN in our DFT code: both charges' relaxations, the points of both curves, and the searches for lower electronic states (144 atoms): 288 s on one H100.", "DD-r²SCAN relaxation of the perfect supercell, and band edges in the primitive cell, in our DFT code (144 atoms): 17 s on one H200.", "HISS in our DFT code: both charges' relaxations, the points of both curves, and the searches for lower electronic states (144 atoms): 290 s on one H100.", "HISS relaxation of the perfect supercell, and band edges in the primitive cell, in our DFT code (144 atoms): 49 s on one H200.", "r²SCAN in our DFT code: both charges' relaxations, the points of both curves, and the searches for lower electronic states (144 atoms): 1,344 s on 32 vCPUs (AMD EPYC 9755).", "r²SCAN relaxation of the perfect supercell, and band edges in the primitive cell, in our DFT code (144 atoms): 20 s on 32 vCPUs (AMD EPYC)."]}